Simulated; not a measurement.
{"step": "CCN* → CN* + C*", "face": "IrSi(011)", "about": "Part of a survey of atoms and small clusters of C, B, Si and P, some with N or O, which a precursor or co-reactant might leave in the thermal atomic layer deposition of IrSi on itself. The slab was cut from the crystal at rev-vdW-DF2's lattice (a = 5.556, b = 3.295, c = 6.265 Å), and is 7.4 Å thick, with its lowest 50% of atoms held and Si outermost. In rev-vdW-DF2 it had the lowest surface energy, by only 1 to 3%, of 38 endings of 9 low-index faces that aren't polar, each in its smallest cell, at chemical potentials midway between those of the film's equilibria with its two neighbouring solids. In rev-vdW-DF2's tests of this slab with Cl, CO and an adatom, a finer k-mesh than the energies' moved an energy of adsorption by up to 0.03 eV (1.6%), and more held layers by 0.07 eV (4.1%), where the percentages are of those energies' mean size.", "method": "Plane-wave PAW DFT in our DFT code. rev-vdW-DF2 made the structures and vibrations, from starts that learned potentials proposed, and r²SCAN+rVV10, optB88-vdW and RPBE are single points on those structures. optB88-vdW is close kin to rev-vdW-DF2, so their agreement shows little, and RPBE has no dispersion, so it binds large fragments too weakly. A star marks what is adsorbed. Each fragment is alone in its cell on a clean face, where a film that grows is crowded and rough. Energies are electronic, with no zero-point energy unless they say so. The slab is Ir48Si48, with its lowest 48 atoms held, in a cell of 1.57 nm² by 25 Å, with a dipole correction. Its k-mesh is 2×2 shifted for structures and 2×2 shifted for energies, which are extrapolated from a Gaussian smearing of 0.2 eV. Each energy had a search for lower electronic states. rev-vdW-DF2's also tested for a magnet, and the other methods have spin only where it found one. Wavenumbers are with the slab held still, so by the reduced mass the stretch of a bond to one of its atoms is too low, by up to about half where that atom is much the lighter. Reactants and products are each at their lowest found, and apart, from runs that aren't among those timed here. Atoms count as bonded within 1.22 times the sum of their covalent radii plus 0.1 Å, and hollows of different stacking aren't told apart.", "search": "The learned potential PET-MAD began 18 scans and 40 guesses with the bonds half made, and refined the lowest, which it also tried at 24 other places. Another learned potential climbed from 32 copies of the lowest tops. DFT tried 3 of the lowest paths, and a lower one may exist. Moves between sites and conformers are taken to be faster than the step. One calculator jumped between all these structures, which is the likely cause of any warning on its trajectory's energy.", "known_errors": ["Against 15 barriers of small molecules on Ru, Rh, Ir and NiAl, derived from measurements (three are those of functionals that match molecular beams, one of them RPBE), the mean absolute error was 0.41 eV (46% of the mean size) in rev-vdW-DF2, 0.50 (55%) in r²SCAN+rVV10, 0.35 (39%) in optB88-vdW and 0.16 (18%) in RPBE. On average rev-vdW-DF2 put the 7 from the gas 0.56 eV (77%) too low, the 5 splittings on the surface 0.29 eV (31%) too low and the 3 recombinations 0.28 eV (22%) too high. In rev-vdW-DF2, 29 differences between them of over 0.2 eV (0.87 on average) were 58% off, and 86% had the right sign. So rev-vdW-DF2 missed our pass mark (0.2 eV and 25%, with differences under 50% off and 85% right in sign). RPBE met it. Trends between faces are barely tested. No measured case had a halogen, a precursor or a large ligand, or was on Mo or a silicide.", "No measured case had B, Si, P, a bare cluster or a C–C scission, and the error in an energy of formation grows with each atom.", "A random 162 steps were searched again on PET-MAD alone, about three times as hard and from another seed. In rev-vdW-DF2 its top was over 0.1 eV lower (about 14% of a typical barrier) in 24, and that much higher in 11. Only 10 of the lower ones were converged saddles that lead to the products, and those were at most 0.5 eV lower.", "As a test of the program alone, VASP made r²SCAN+rVV10 single points on the same structures for 1099 steps of smaller fragments without spin. Its barriers differed from our DFT code's by a mean 0.004 eV (0.6% of their mean size), and by at most 0.03."], "outcome": "The top is a saddle that was converged on DFT's forces, with a negative curvature along its mode. DFT relaxations from its two sides gave the structures before and after it. Those could stop at 0.05 eV/Å, so either may be a shelf and no true minimum.", "top_above_the_reactants_eV": {"rev-vdW-DF2": 1.61, "r²SCAN+rVV10": 1.71, "optB88-vdW": 1.61, "RPBE": 1.61, "range": "0.10 eV, 6% of their mean size (0.10 eV without RPBE)"}, "reaction_energy_eV": {"rev-vdW-DF2": 0.74, "r²SCAN+rVV10": 0.68, "optB88-vdW": 0.76, "RPBE": 0.61, "range": "0.15 eV, 22% of their mean size (0.08 eV without RPBE)", "signs": "agree"}, "rates": {"about": "By transition-state theory, at kT/h over the highest in free energy of the top and the two sides, with no tunnelling, diffusion or count of equivalent paths. Where two fragments meet, a constant is per site, and is to be multiplied by both coverages. The adsorbate's atoms vibrate harmonically on a rigid slab, with imaginary modes and those under 50 cm⁻¹ raised to that, which understates the entropy of what is loosely bound.", "°C": [200, 300, 400], "forward": {"rev-vdW-DF2_zero_point_change_to_the_top_eV": -0.05, "rev-vdW-DF2_prefactor_over_the_top_at_300_°C_per_s": "5.1e+12", "log10_rate_constant_per_s": {"rev-vdW-DF2": [-4.0, -1.0, 1.1], "r²SCAN+rVV10": [-5.0, -1.9, 0.3], "optB88-vdW": [-4.0, -1.0, 1.0], "RPBE": [-3.9, -1.0, 1.1], "range": [1.1, 0.9, 0.8], "range_without_RPBE": [1.0, 0.9, 0.8]}}, "backward": {"rev-vdW-DF2_zero_point_change_to_the_top_eV": -0.02, "rev-vdW-DF2_prefactor_over_the_top_at_300_°C_per_s": "4.2e+12", "log10_rate_constant_per_s": {"rev-vdW-DF2": [3.5, 5.1, 6.3], "r²SCAN+rVV10": [1.8, 3.7, 5.1], "optB88-vdW": [3.7, 5.3, 6.4], "RPBE": [2.2, 4.0, 5.3], "range": [1.9, 1.6, 1.3], "range_without_RPBE": [1.9, 1.6, 1.3]}}}, "in_rev-vdW-DF2": {"apart": {"CCN*": "C to 2 Ir and 1 Si; N to 1 Si", "C*": "C to 2 Ir and 2 Si", "CN*": "C to 1 Ir; N to 1 Si"}, "along_the_path": {"before": {"eV_against_the_top_on_the_structures_mesh": -1.63, "parting_C1–C2_Å": 1.35, "bonded": "C to 2 Ir and 1 Si; N to 1 Si"}, "top": {"eV_against_the_top_on_the_structures_mesh": 0.0, "parting_C1–C2_Å": 2.06, "bonded": "C to 2 Ir and 1 Si; C to 1 Ir; N to 1 Si"}, "after": {"eV_against_the_top_on_the_structures_mesh": -0.56, "parting_C1–C2_Å": 2.98, "bonded": "C to 2 Ir and 1 Si (×2); N to 1 Si"}}, "at_the_top": {"bonds_to_the_slab_Å": {"C1–Si(s)": [1.85], "C1–Ir(s)": [1.95, 2.18], "C2–Ir(s)": [1.98], "N3–Si(s)": [1.89]}, "own_bonds_Å": {"C2–N3": 1.22}, "bader_charge_e": -1.74, "bader_charges_e": {"C1": -0.97, "C2": 0.72, "N3": -1.48}, "work_function_eV": {"clean": 4.95, "with_it": 5.08}, "d_band_centre_of_the_bonded_atoms_when_clean_eV": -2.11, "largest_move_of_a_slab_atom_Å": 0.59, "wavenumbers_cm-1": "307i 241 349 377 414 490 515 628 1722", "structure_Å": "C1 0.00 0.00 0.73; C2 -0.85 1.84 1.05; N3 -1.95 2.07 1.51; Ir(s) -0.90 -0.79 -0.81; Ir(s) 0.52 1.81 -0.38; Si(s) 1.68 -0.70 0.41; Si(s) -3.19 2.49 0.16"}}, "run_times": ["a search for a fragment's poses with the learned potential PET-MAD (99 atoms): 469 s on 16 vCPUs (AMD EPYC).", "a search for a step's saddles with the learned potential PET-MAD (99 atoms): 382 s on 16 vCPUs (AMD EPYC).", "rev-vdW-DF2 search for a saddle and its ends in our DFT code, with the learned potential PET-MAD choosing the steps (99 atoms): 1,221 s on 16 vCPUs (Intel Xeon).", "rev-vdW-DF2 relaxation of a slab in our DFT code (96 atoms): 55 s on 16 vCPUs (AMD EPYC).", "rev-vdW-DF2 single point on a slab in our DFT code, with a search for lower electronic states, 3 runs (96 to 99 atoms): 29 to 524 s each on 16 vCPUs (AMD EPYC, Intel Xeon).", "r²SCAN+rVV10 single point on a slab in our DFT code, with a search for lower electronic states, 2 runs (96 to 99 atoms): 116 to 158 s each on 16 vCPUs (AMD EPYC).", "optB88-vdW single point on a slab in our DFT code, with a search for lower electronic states, 2 runs (96 to 99 atoms): 31 to 35 s each on 16 vCPUs (AMD EPYC).", "RPBE single point on a slab in our DFT code, with a search for lower electronic states, 2 runs (96 to 99 atoms): 21 to 62 s each on 16 vCPUs (AMD EPYC, Intel Xeon).", "searches for saddles and their ends with a learned potential, and not DFT (99 atoms): 11 s on one shared H100.", "rev-vdW-DF2 force constants of an adsorbate by finite differences in our DFT code (99 atoms): 333 s on 16 vCPUs (AMD EPYC)."]}